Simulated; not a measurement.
{"formula": "NaHf2(AsO4)3", "space_group": "R-3c", "property": "point defect", "of": {"defect": "Nb on Hf's site"}, "method": {"name": "DD-RSH-CAM supercell at one k-point, with the atoms held where r²SCAN left them after a search in PBEsol, and corrected for its size", "program": "VASP 6.6.1, with our DFT code for the band gap and the permittivities, and pydefect 0.10.1 for the correction", "known_error": "Seventeen donors' levels were 0.19 eV from measured ones on average, but the six deeper than 0.1 eV were 0.4 off and the worst 1.7."}, "notes": ["Charges from +1 to −3 were calculated, in a supercell of 108 atoms whose images lie 9.3 Å apart. There, at one mean-value k-point, away from Γ, VASP relaxed 20 defect structures with PBEsol, and then, with r²SCAN, the best at each charge that the defect held. A relaxation stops, often at its first step in the second functional, once it is predicted to gain under 4 meV more in the first or 8 meV in the second, and that gain is counted. One that runs out of steps may have up to 50 meV left. The size correction (after Kumagai and Oba) uses a static permittivity of 8.4 to 9.5 by axis.", "The exact exchange is cut off at 7.4 Å, the radius of a sphere of the supercell's volume, but the nearest images lie only 9.3 Å apart. A bond's or an ion's electrons spread over an Å or two, so they partly exchange with their own copies, which lowers the valence band, and can put a level in DD-RSH-CAM too high in the gap by perhaps 0.2 eV.", "The remaining notes are on the crystal's structure and ground state.", "The gap in r²SCAN is typically 20 to 30% too narrow, by our tests."], "caution": "Some of these results are doubtful; see the notes after them.", "structure": {"cell": {"a": 9.168, "c": 22.932}, "sites": [["Na", "6b", 0, 0, 0], ["Hf", "12c", 0, 0, 0.1426], ["As", "18e", 0.2909, 0, 0.25], ["O", "36f", 0.0111, 0.1923, 0.1902], ["O", "36f", 0.0227, 0.1838, 0.9166]], "relaxed_in": "r²SCAN", "starting_structure": "a calculated one from the Materials Cloud three-dimensional crystals database, as copied in the data set Massive Atomic Diversity"}, "values": {"stable_charges": null, "transition_levels": null}, "ground_state": {"method": "r²SCAN", "program": "our DFT code", "energy_above_hull_meV_per_atom": 0, "magnetic_order": "none"}, "notes_on_the_results": {"notes": ["VASP then ran DD-RSH-CAM on five of the defect's structures and on the perfect cell, with the atoms held. Those are the states that were stable in r²SCAN or might become so, with any other spin that lay lowest in PBEsol but that neither of the two could hold, and the hybrid hasn't tested any other charge. The valence-band top is the perfect cell's highest level, moved by r²SCAN's step from its k-point to the true top, and the gap of 8.8 eV is DD-RSH-CAM's by our DFT code. These values leave out spin–orbit coupling, which hardly changes the ground state's gap. DD-RSH-CAM's share of exact exchange falls from 100% at short range to 34% at long range, which is the inverse of the crystal's electronic permittivity, and is half way between at 0.4 Å. Where a band edge is made of d levels whose shell isn't full, DD-RSH-CAM's gap can be far too wide: by 1 to 3 eV in the monoxides from MnO to NiO (Liu et al., 2020, J. Phys.: Condens. Matter 32, 015502). In our tests it is 0.7 eV too wide in TiO₂, whose shell is empty, and in LiCoO₂, whose cobalt has no moment, it is 6.5 eV where HSE06 gives 4.2.", "Its levels in DD-RSH-CAM aren't settled, since the exact exchange reaches too far for a supercell of this shape.", "Counting from the valence-band top, the study from r²SCAN's energies, in HSE06's gap of 6.2 eV, has (+1/−1) at 3.75 eV; (−1/−3) at 4.47 eV. That puts (+1/−1) 2.45 eV and (−1/−3) 1.72 eV below HSE06's conduction-band bottom.", "These further numbers aren't settled. By DD-RSH-CAM's own states, at +1, 0, −1, −2 and −3, (+1/0) lies 3.85 eV below the conduction-band bottom, and (0/−3) lies 1.97 eV below the conduction-band bottom."]}, "run_times": {"this_property": ["Our DFT code, r²SCAN DFPT permittivity and Born charges with their ground state (36 atoms, 16 k-points, further k-points of its own for the field's response): 29 s on 16 vCPUs (Intel Xeon).", "Our DFT code, RPA@r²SCAN dielectric matrix at one q-point with its ground state (36 atoms, 1 k-point, 2,321 empty bands, 100 eV screening cutoff): 85 s on 16 vCPUs (Intel Xeon).", "Our DFT code, DD-RSH-CAM single point (36 atoms, 2×2×2 k-mesh): 2.2 min on 16 vCPUs (Intel Xeon).", "Our DFT code, HSE06 single point (36 atoms, 2×2×2 k-mesh): 71 s on 16 vCPUs (AMD EPYC).", "Our DFT code, r²SCAN single point with band energies (36 atoms, 50 k-points, bands at 4 k-points): 10 s on 16 vCPUs (AMD EPYC).", "Our DFT code, r²SCAN DFPT Γ-point phonons, permittivity and Born charges with their ground state (36 atoms, 16 k-points, further k-points of its own for the field's response): 96 s on 16 vCPUs (AMD EPYC).", "pydefect, finite-size charge corrections, 25 runs: 2 to 3 s each on 4 vCPUs, summing to 61 s.", "Its runs, timed or not, include those on the perfect crystal, and the semilocal search for the defect's structures."]}}